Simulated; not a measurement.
{"formula": "BaY2ZnO5", "space_group": "Pnma", "property": "the electronic and static permittivities, Born charges and optical vibrations at Γ", "method": {"name": "the dielectric response, starting from the crystal as relaxed in r²SCAN", "program": "our DFT code", "run_in": "r²SCAN", "as_run": ["Our DFT code calculated the response to a field and the vibrations at Γ by perturbation theory in r²SCAN, for the relaxed crystal."], "by_quantity": ["birefringence: r²SCAN, of the electrons alone, at long wavelengths; in size", "refractive index: r²SCAN, of the electrons alone, at long wavelengths"], "in_general": "Perturbation theory gives the electronic permittivity and, except in most magnets, the Born charges. Where it can't take the ground state's functional, another stands in. Harmonic vibrations give the ions' part. Against measurements, r²SCAN's electronic permittivity was typically 5% off (HSE06's 2%), at worst 31% high or 66% low, and the top frequency 3%. Across 120 crystals, r²SCAN's static permittivity was typically 4% off below 20, and 21% above. Our DFT code gives the electrons' response and force constants. A repeat uses VASP. Our own scripts take slopes where runs give only forces or Berry phases, impose symmetry and sum rules, find the modes, and apply Gonze and Lee's formulas."}, "notes": ["Our DFT code calculated the response to a field and the vibrations at Γ by perturbation theory in r²SCAN, for the relaxed crystal."], "values": {"electronic_permittivity": 4.2, "static_permittivity": 19.3, "refractive_index": 2.048, "birefringence": 0.021, "lowest_optical_vibration_at_Γ_in_cm⁻¹": 59, "highest_vibration_at_Γ_without_the_longitudinal_shift_in_cm⁻¹": 602, "highest_vibration_at_Γ_with_the_longitudinal_shift_in_cm⁻¹": 603}, "structure": {"cell": {"a": 12.328, "b": 5.71, "c": 7.073}, "sites": [["Ba", "4c", 0.1004, 0.25, 0.0769], ["Y", "4c", 0.2079, 0.25, 0.6198], ["Y", "4c", 0.4255, 0.25, 0.8994], ["Zn", "4c", 0.3497, 0.25, 0.3087], ["O", "4c", 0.3993, 0.25, 0.5738], ["O", "8d", 0.0657, 0.5029, 0.6659], ["O", "8d", 0.2249, 0.4984, 0.358]], "relaxed_in": "r²SCAN", "starting_structure": "a measured one from the Crystallography Open Database"}, "notes_on_the_results": {"notes": ["Electronic permittivity ε∞, with the ions held: 4.24 along a, 4.19 along b and 4.15 along c, with a mean of 4.20. Well below the gap and above the vibrations, the mean gives a refractive index of 2.048, and the birefringence is 0.021.", "Born charges in e, as means over directions, with their range over an element's sites: Ba +2.77, Y +3.69 to +3.79, Zn +2.08, O −2.49 to −2.43.", "Static permittivity, with the ions free and the cell held: 18.4 along a, 21.0 along b and 18.6 along c, with a mean of 19.3. Of the 15.1 that the ions add to the mean, 2.04 comes from the vibration at 305 cm⁻¹ (kinetic energy 55% O and 43% Y), 1.56 from that at 100 cm⁻¹ (50% Ba, 36% O and 11% Y) and 1.53 from that at 219 cm⁻¹ (92% O). The lowest vibration that adds 0.1 or more is at 75 cm⁻¹ (84% Ba and 13% Y), and adds 0.14. The polar vibrations' mean frequency, weighted by what each adds and taken over inverse squares, is 160 cm⁻¹.", "Optical vibrations at Γ, without the longitudinal shift, run from 59 to 602 cm⁻¹, and number 105. The lowest one's kinetic energy is 34% Y, 29% Ba, 25% O and 12% Zn, and the highest one's 99% O. With the field that a long polar wave brings, the highest frequency in any direction is 603 cm⁻¹, and that vibration's kinetic energy is 91% O."]}, "run_times": {"this_calculation": ["Our DFT code, r²SCAN DFPT Γ-point phonons, permittivity and Born charges with their ground state (36 atoms, 24 k-points, further k-points of its own for the field's response): 3.0 min on 16 vCPUs (AMD EPYC)."]}}